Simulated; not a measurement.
{"formula": "Ba2YAlSe5", "space_group": "P-1", "property": "point defect", "of": {"defect": "Si on Al's site"}, "method": {"name": "HSE06 supercell at one k-point, with the atoms held where r²SCAN+rVV10 left them after a search in PBEsol, and corrected for its size", "program": "VASP 6.6.1, with our DFT code for the band gap and the permittivities, and pydefect 0.10.1 for the correction"}, "notes": ["Charges from +1 to −3 were calculated, in a supercell of 54 atoms whose images lie 10.6 Å apart. There, at one mean-value k-point, away from Γ, VASP relaxed 19 defect structures with PBEsol, and then, with r²SCAN+rVV10, the best at each charge that the defect held. A relaxation stops, often at its first step in the second functional, once it is predicted to gain under 4 meV more in the first or 8 meV in the second, and that gain is counted. One that runs out of steps may have up to 50 meV left. The size correction (after Kumagai and Oba) uses a static permittivity of 11.5 to 12.5 by axis.", "Only the nearest neighbours are listed, so longer bonds may be left out.", "The remaining notes are on the crystal's structure and ground state.", "The gap in r²SCAN+rVV10 is typically 20 to 30% too narrow, by our tests."], "caution": "Some of these results are doubtful; see the notes after them.", "structure": {"cell": {"a": 7.293, "b": 8.683, "c": 9.424, "alpha": 103.57, "beta": 102.9, "gamma": 107.46}, "sites": [["Ba", "2i", 0.1308, 0.4759, 0.2893], ["Ba", "2i", 0.1627, 0.991, 0.2951], ["Y", "2i", 0.4977, 0.2295, 0.998], ["Al", "2i", 0.3044, 0.3717, 0.6899], ["Se", "2i", 0.008, 0.7582, 0.5057], ["Se", "2i", 0.2037, 0.9108, 0.9453], ["Se", "2i", 0.2117, 0.4076, 0.9252], ["Se", "2i", 0.4815, 0.6499, 0.6876], ["Se", "2i", 0.488, 0.1866, 0.6852]], "relaxed_in": "r²SCAN+rVV10", "starting_structure": "a guess, made by putting other elements into another crystal's structure, and relaxing or resizing it with learned potentials"}, "values": {"host_band_gap_eV": 2.53, "stable_charges": [1, 0], "transition_levels": [{"charges": "+1/0", "above_valence_band_eV": 2.48, "below_conduction_band_eV": 0.05, "kind": "shallow donor"}]}, "ground_state": {"method": "r²SCAN+rVV10", "program": "our DFT code", "energy_above_hull_meV_per_atom": 0, "magnetic_order": "none"}, "notes_on_the_results": {"notes": ["VASP then ran HSE06 on four of the defect's structures and on the perfect cell, with the atoms held. Those are the states that were stable in r²SCAN or might become so, and the hybrid hasn't tested any other charge. The valence-band top is the perfect cell's highest level, moved by r²SCAN's step from its k-point to the true top, and the gap of 2.5 eV is HSE06's by our DFT code.", "As the Fermi level rises through the gap, the defect's charge goes from +1 to 0. (+1/0) is shallow: no deeper state of its electron was found, and a hydrogen-like model with a calculated band mass of 0.53 free-electron masses binds it by roughly 0.05 eV. No negative state was found to be stable in the gap (though −1 misses by only 0.01 eV).", "Counting from the valence-band top, the study from r²SCAN+rVV10's energies, in the same gap, has (+1/0) at 2.40 eV; (0/−1) at 2.48 eV. That study's energy at a charge of 0 isn't plain r²SCAN's, whose self-interaction tends to spread a carrier. The trapped electron's energy is taken from its orbital, as calculated in the same structure without that carrier. Not all of that study's levels are settled.", "At a charge of +1, it has 4 Se at 2.24 to 2.32 Å, where Al had 4 Se at 2.34 to 2.44 Å.", "A shallow level's depth isn't the hybrid's own, since the model takes its mass and permittivity from the study in r²SCAN. HSE06 often makes so wide a gap too narrow, by a few tenths of an eV or, in the widest, by over 2 eV, so levels may lie further from one edge or both than is given, and one just inside the true gap may be missed."], "on_the_method": {"known_error": "Twenty donors' levels were 0.13 eV from measured ones on average, but the eight deeper than 0.1 eV were 0.3 off and the worst 1.2."}}, "run_times": {"this_property": ["Our DFT code, r²SCAN single point (18 atoms, 24 k-points): 19 s on 4 vCPUs (AMD EPYC).", "Our DFT code, r²SCAN single point (18 atoms, 80 k-points): 17 s on 16 vCPUs (AMD EPYC).", "Our DFT code, r²SCAN single point with band energies, 3 runs (18 atoms, 24 k-points): from 10 s (bands at 14 k-points) to 22 s (bands at 93 k-points) on 16 vCPUs (AMD EPYC), summing to 44 s.", "Our DFT code, HSE06 single point with band energies (18 atoms, 24 k-points, bands at 1 k-point): 3.9 min on 32 vCPUs (Intel Xeon).", "Our DFT code, r²SCAN single point with band energies (18 atoms, 36 k-points, bands at 4 k-points): 8 s on 16 vCPUs (AMD EPYC).", "Our DFT code, r²SCAN DFPT Γ-point phonons, permittivity and Born charges with their ground state (18 atoms, 36 k-points, further k-points of its own for the field's response): 94 s on 16 vCPUs (AMD EPYC).", "pydefect, finite-size charge corrections, 30 runs: 1 to 3 s each on 4 vCPUs, summing to 70 s.", "Its runs, timed or not, include those on the perfect crystal, and the semilocal search for the defect's structures."]}}